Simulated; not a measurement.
{"subject": "Diffusion of one Cu adatom on Cu(111) with a quarter monolayer of Cl", "series": ["Adatoms on Cu(111) with a quarter monolayer of Cl, in which the adatom changes", "Cu adatoms on Cu(111), with a quarter monolayer of an adsorbate, in which the adsorbate changes"], "substrate": "The cell has Cu₆₄Cl₄ and one adatom, in 10.07 × 10.07 Å at 60°, and is 23.2 Å high. It was cut from the fcc crystal (a = 3.561 Å in r²SCAN+rVV10), with close-packed rows along x, and its lowest 32 atoms are held. The added element's arrangement is a chosen model, p(2×2) and begun in the fcc hollows, and wasn't compared with others, such as mixed, clustered or misfitted ones. The clean slab was relaxed in each semilocal method, also from one random shake, which found nothing lower by over 0.02 eV. The lowest site's slab was also relaxed without its adatom. It ended under that clean slab, by 0.14 eV in r²SCAN+rVV10 (with atoms moved by up to 1.5 Å), 0.12 eV in PBEsol (with atoms moved by up to 1.5 Å) and 0.03 eV in RPBE (with atoms moved by up to 1.5 Å). So there adsorption energies count from that reconstructed layer, which this cell's size may select, and whose arrangement the site may or may not share. The clean surface's other values, the changes from it and the names of places are of the first structure. No other reconstruction was tried, whatever the real face does.", "method": {"r²SCAN+rVV10": "Plane-wave PAW in the DFT code, with a cutoff of 450 eV (the middle of a smooth one), 3 × 3 k-points centred on Γ, Gaussian smearing of 0.15 eV extrapolated to zero, and a dipole correction. Sites and saddles were run without spin, unless a test of each found a lower magnetic state. Each site and saddle is converged to 0.03 eV/Å on DFT's own forces, and each saddle's DFT curvature along its path is negative or nearly zero, unless a doubt says otherwise. Forces had an SCF tolerance of 1e-6 eV an atom, which is looser than the default. Each energy had the default, and the program's search for lower electronic states.", "PBEsol": "Converged in the same way at its own lattice constant (+0.1%), with a cutoff of 420 eV. Its points began at r²SCAN+rVV10's, and it had no search of its own for other sites or paths.", "RPBE": "Converged in the same way at its own lattice constant (+3.2%), with a cutoff of 420 eV. Its points began at r²SCAN+rVV10's, and it had no search of its own for other sites or paths.", "search": "The learned potential PET-MAD-S v1.6.0, corrected to this case's 78 r²SCAN+rVV10 points, proposed the structures. From 9 unlike places it found 10 sites and traced 24 paths between sites. Exchange with the surface's atoms isn't covered. Every energy here is DFT's, but which sites a saddle joins, and the stability of each point in other directions, rest on that corrected potential.", "left_out": "The energies have no zero-point or thermal part, and no spin–orbit coupling. The cell is neutral, and the surface has no defects but those named."}, "known_errors": ["No measurement on a strained, capped, alloyed or partly covered metal was compared. Against 87 measured barriers on flat faces, mostly of metals, r²SCAN+rVV10's median error is 26% (0.08 eV), more often too high than too low, which misses our mark of 20%. Between cases that share an adatom or a substrate and differ by over 0.1 eV, it has the right order in 169 of 186 pairs, with a mean error of 47% of the mean difference. The measurements have errors too, and those of different laboratories sometimes differ severalfold. On the 67 that all three have, the median errors are 25% in r²SCAN+rVV10, 26% in PBEsol and 19% in RPBE.", "Against 26 measured adsorption energies of metal atoms, nearly all on metals, r²SCAN+rVV10's median error is 26% (0.53 eV; always guessing the measured median gives 15%), and it binds too strongly in 21. That misses our mark of 10%.", "A harder search from other starts, begun on another potential, was made for 24 random cases of this sort. It changed none of 31 barriers by over 0.03 eV, and 2 more had a value in only one of the searches. Rearranged structures are only met by chance, and it met one over 0.1 eV below the usual search's lowest in 1 of those cases. In one its lowest site was 1.6 eV (20%) higher.", "In 15 random cases on flat metals, two more layers with a finer k-mesh and more vacuum changed barriers by a mean of 0.01 eV (2% of their mean size) and at most 0.03 eV, and adsorption energies by a mean of 0.04 eV (1% or less of their mean size) and at most 0.14 eV. In 1 case the larger cell gave no barrier. In one more the two cells' lowest sites were unlike structures, 2.8 eV apart.", "In 11 random cases on flat metals, a wider cell changed barriers by a mean of 0.01 eV (3% of their mean size) and at most 0.07 eV, and adsorption energies by a mean of 0.04 eV (1% of their mean size) and at most 0.11 eV. In one more the two cells' lowest sites were unlike structures, 1.1 eV apart."], "meanings": "An adsorption energy is from the clean slab and the free atom, and is negative where the atom binds. A barrier for hopping is the highest saddle on the lowest route that was found from the adatom's lowest site to a copy of it, less that site's energy. A structure counts as rearranged, and not as a site, if an atom of the slab has left its place, or if the adatom lies over 2 Å below where it would touch the slab from above (by covalent radii). The capping Cl isn't counted in that height, so a site may lie between the caps or under them. At a site the Cl may have moved to the next hollow, but not off the slab.", "energies_eV": {"barrier for hopping, in the easiest direction": {"r²SCAN+rVV10": 0.254, "PBEsol": 0.253, "RPBE": 0.38}, "adsorption energy": {"r²SCAN+rVV10": -3.499, "PBEsol": -3.419, "RPBE": -2.745}}, "agreement_between_methods": ["The barrier for hopping spans 0.127 eV among these 3 methods, or 43% of their mean size.", "The adsorption energy spans 0.754 eV among these 3 methods, or 23% of their mean size.", "They agree on the sign of each energy that more than one of them gives."], "rates_per_second": {"about": "At 25, 100, 250 and 400 °C, for crossing one copy of that saddle from the site that its barrier counts from, by transition-state theory with no tunnelling or recrossing. Every method takes r²SCAN+rVV10's prefactors, which treat the adatom alone, on a held slab, as a quantum harmonic oscillator. The prefactors haven't been checked against measurements, and an error of 0.1 eV in a barrier changes a rate 49-fold at 25 °C and 5.6-fold at 400 °C.", "hopping, in the easiest direction": {"prefactor": "4.4e12, 4.3e12, 4.3e12, 4.2e12 (from vibrations of 2.8, 3.8 and 8.1 THz at the site, and 4.1 and 5.1 THz across the saddle)", "r²SCAN+rVV10": "2.2e8, 1.6e9, 1.5e10, 5.3e10", "PBEsol": "2.3e8, 1.7e9, 1.6e10, 5.4e10", "RPBE": "1.7e6, 3.2e7, 9.3e8, 6.1e9", "fastest_over_slowest": "1.4e2, 52, 17, 8.9"}}, "routes_in_r²SCAN+rVV10": {"barrier for hopping, in the easiest direction": "Routes of this height span the whole plane. On the corrected potential one of them has 5 moves, of 2.7, 1.0, 1.3, 0.9 and 0.1 Å, and advances by (2.5, 4.4) Å. A move of under 0.3 Å is the surface's own rearrangement, such as a dimer's flip."}, "sites_and_saddles_in_r²SCAN+rVV10": {"lowest site": {"nearest_neighbours_A": "2 Cl at 2.14, 2 Cu at 2.49, 1 Cu at 2.88", "height_over_the_clean_slab's_outermost_atom_A": 0.18, "most_displaced_atom_of_the_slab": "Cl, by 1.56 Å, with its neighbours 1 Cu at 2.14, 1 Cu at 2.33 Å", "adatom's_Bader_charge_e": 0.56, "adatom's_Hirshfeld_moment_muB": 0.0, "change_in_the_work_function_eV": -0.04, "atoms_around_the_adatom_A": "Cu 0.00 0.00 0.00; Cl -1.86 -0.98 0.38; Cl 1.85 0.99 0.39; Cu 0.60 -1.12 -2.14; Cu -0.68 1.05 -2.15; Cu 1.85 1.04 -1.95; Cu -1.93 -1.11 -1.95; Cu 0.61 3.24 -2.03; Cu 3.12 -1.12 -2.10; Cu -0.70 -3.31 -2.03; Cu -3.21 1.04 -2.10; Cl -0.69 3.98 -0.20; Cl 0.61 -4.03 -0.19; Cu 0.60 0.34 -4.11"}, "saddle of the hop": {"energy_over_the_lowest_site_eV": 0.254, "nearest_neighbours_A": "1 Cl at 2.22, 1 Cl at 2.27, 1 Cl at 2.28, 1 Cu at 2.37", "height_over_the_clean_slab's_outermost_atom_A": 0.27, "most_displaced_atom_of_the_slab": "Cl, by 1.49 Å, with its neighbours 1 Cu at 2.35, 2 Cu at 2.37 Å", "adatom's_Bader_charge_e": 0.64, "adatom's_Hirshfeld_moment_muB": 0.0, "change_in_the_work_function_eV": -0.22, "adatom's_rough_share_of_the_motion_along_the_path": 0.54, "atoms_around_the_adatom_A": "Cu 0.00 0.00 0.00; Cl 0.02 2.22 0.04; Cl -1.87 -1.30 0.00; Cl 1.87 -1.31 -0.01; Cu 0.00 -0.28 -2.35; Cu 1.25 1.91 -2.10; Cu -1.25 1.91 -2.10; Cu 2.50 -0.30 -2.10; Cu -2.50 -0.30 -2.10; Cu 1.27 -2.48 -2.10; Cu -1.27 -2.48 -2.10"}, "other site 1": {"energy_over_the_lowest_site_eV": 0.007, "nearest_neighbours_A": "2 Cl at 2.14, 1 Cu at 2.45, 1 Cu at 2.52, 1 Cu at 2.82", "height_over_the_clean_slab's_outermost_atom_A": 0.16, "most_displaced_atom_of_the_slab": "Cl, by 1.45 Å, with its neighbours 1 Cu at 2.34, 1 Cu at 2.36, 1 Cu at 2.37 Å", "adatom's_Bader_charge_e": 0.56, "adatom's_Hirshfeld_moment_muB": 0.0, "change_in_the_work_function_eV": -0.08, "atoms_around_the_adatom_A": "Cu 0.00 0.00 0.00; Cl -1.62 1.34 0.39; Cl 1.49 -1.50 0.32; Cu -0.48 -1.05 -2.16; Cu 0.80 1.16 -2.10; Cu -1.70 1.15 -1.94; Cu 2.00 -1.06 -1.95; Cu -2.97 -1.04 -2.02; Cl -2.97 -2.51 -0.18; Cu 0.80 -3.25 -2.06; Cu -0.46 3.32 -2.07; Cu 3.29 1.17 -2.00; Cu -0.48 0.42 -4.10; Cu -1.70 -3.26 -2.02"}}, "clean_surface": {"work_function_eV": {"r²SCAN+rVV10": 5.34, "PBEsol": 5.19, "RPBE": 5.28}}, "free_atom": {"moment_muB": {"r²SCAN+rVV10": 1.0, "PBEsol": 1.0, "RPBE": 1.0}}, "run_times": ["r²SCAN+rVV10 relaxation of a bulk metal in the DFT code (1 atoms): 8 s on 8 vCPUs (AMD EPYC).", "r²SCAN+rVV10 relaxation of a clean slab (68 atoms): 275 s on 16 vCPUs (AMD EPYC).", "search for sites and paths on the learned potential PET-MAD-S v1.6.0 (69 atoms): 331 s on 8 vCPUs (Intel Xeon).", "r²SCAN+rVV10 single points that steer the search in the DFT code, 16 runs (69 atoms): 35 to 449 s each on 16 vCPUs (AMD EPYC, Intel Xeon, Intel Xeon 6975P-C, Intel Xeon Platinum 8488C).", "search for sites and paths on the learned potential PET-MAD-S v1.6.0, corrected to the DFT points so far, 2 runs (69 atoms): 797 to 1,148 s each on 8 vCPUs (AMD EPYC, Intel Xeon).", "search for sites and paths on the learned potential PET-MAD-S v1.6.0, corrected to the DFT points so far, 3 runs (69 atoms): 702 to 1,719 s each on 16 vCPUs (AMD EPYC, Intel Xeon).", "r²SCAN+rVV10 points that settle a minimum, and its search for lower states, in the DFT code, 4 runs (69 atoms): 336 to 567 s each on 16 vCPUs (AMD EPYC, Intel Xeon 6975P-C).", "r²SCAN+rVV10 points that settle a saddle, and its search for lower states, in the DFT code, 5 runs (69 atoms): 130 to 963 s each on 16 vCPUs (AMD EPYC, Intel Xeon, Intel Xeon 6975P-C, Intel Xeon Platinum 8375C).", "r²SCAN+rVV10 single point of a clean slab, with the search for lower states, in the DFT code (68 atoms): 251 s on 16 vCPUs (AMD EPYC).", "r²SCAN+rVV10 states of a free atom in the DFT code (1 atoms): 31 s on 8 vCPUs (AMD EPYC).", "r²SCAN+rVV10 single points for the adatom's vibrations in the DFT code, 2 runs (69 atoms): 267 to 518 s each on 16 vCPUs (AMD EPYC, Intel Xeon).", "PBEsol relaxation of a bulk metal in the DFT code (1 atoms): 7 s on 8 vCPUs (AMD EPYC).", "PBEsol relaxation of a clean slab, 2 runs (68 atoms): 16 to 222 s each on 16 vCPUs (AMD EPYC).", "PBEsol single point of a clean slab, with the search for lower states, in the DFT code (68 atoms): 163 s on 16 vCPUs (AMD EPYC).", "PBEsol states of a free atom in the DFT code (1 atoms): 11 s on 8 vCPUs (AMD EPYC).", "PBEsol points that settle a minimum, and its search for lower states, in the DFT code, 2 runs (69 atoms): 521 to 582 s each on 16 vCPUs (Intel Xeon).", "PBEsol points that settle a saddle, and its search for lower states, in the DFT code, 2 runs (69 atoms): 205 to 274 s each on 16 vCPUs (AMD EPYC).", "RPBE relaxation of a bulk metal in the DFT code (1 atoms): 6 s on 8 vCPUs (AMD EPYC).", "RPBE relaxation of a clean slab, 2 runs (68 atoms): 19 to 204 s each on 16 vCPUs (AMD EPYC).", "RPBE single point of a clean slab, with the search for lower states, in the DFT code (68 atoms): 167 s on 16 vCPUs (AMD EPYC).", "RPBE states of a free atom in the DFT code (1 atoms): 11 s on 8 vCPUs (AMD EPYC).", "RPBE points that settle a minimum, and its search for lower states, in the DFT code, 2 runs (69 atoms): 316 to 496 s each on 16 vCPUs (AMD EPYC).", "RPBE points that settle a saddle, and its search for lower states, in the DFT code, 2 runs (69 atoms): 699 to 893 s each on 16 vCPUs (Intel Xeon).", "r²SCAN+rVV10 relaxation of a clean slab (68 atoms): 13 s on one H100.", "r²SCAN+rVV10 single point of a clean slab, with the search for lower states, in the DFT code (68 atoms): 23 s on one H100.", "PBEsol relaxation of a clean slab (68 atoms): 14 s on one H100.", "PBEsol single point of a clean slab, with the search for lower states, in the DFT code (68 atoms): 22 s on one H100.", "RPBE relaxation of a clean slab (68 atoms): 13 s on one H100.", "RPBE single point of a clean slab, with the search for lower states, in the DFT code (68 atoms): 17 s on one H100."]}